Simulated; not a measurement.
{"formula": "Sr11CaSb9", "space_group": "Iba2", "property": "band gap", "method": {"name": "HSE06, without phonons or spin–orbit coupling", "program": "dft", "known_error": "In our tests HSE06 closed several narrow gaps, of up to 0.3 eV, and an optical one of 0.75 eV. A zero can also be false where the real crystal has a lower symmetry."}, "values": {"band_gap_eV": 0.0, "band_gap_with_spin_orbit_eV": null}, "structure": {"cell": {"a": 12.53, "b": 13.341, "c": 17.479}, "sites": [["Sr", "4a", 0, 0, 0], ["Sr", "8c", 0.0784, 0.2782, 0.0028], ["Sr", "8c", 0.0861, 0.2767, 0.6853], ["Sr", "8c", 0.1681, 0.1833, 0.3439], ["Sr", "8c", 0.1835, 0.4434, 0.4741], ["Sr", "8c", 0.1853, 0.4422, 0.2141], ["Ca", "4a", 0, 0, 0.2292], ["Sb", "4b", 0, 0.5, 0.095], ["Sb", "8c", 0.0324, 0.3969, 0.8431], ["Sb", "8c", 0.1308, 0.1216, 0.8477], ["Sb", "8c", 0.1579, 0.1492, 0.155], ["Sb", "8c", 0.1719, 0.1697, 0.5294]], "relaxed_in": "r²SCAN+rVV10", "starting_structure": "a guess, made by putting other elements into another crystal's structure, and relaxing or resizing it with learned potentials"}, "ground_state": {"method": "r²SCAN+rVV10", "program": "dft", "energy_above_hull_meV_per_atom": 13, "band_gap_eV": 0.0, "band_gap_with_spin_orbit_eV": 0.0, "magnetic_order": "none"}, "notes_on_the_results": {"notes": ["HSE06 with spin–orbit coupling wasn't run, since it would probably need more memory than a run is given here.", "The remaining notes are on the crystal's structure and ground state.", "The ground state's Fermi level lies about 0.3 eV below a gap of about 1.1 eV, with 2 holes between them for every 42 atoms."]}, "run_times": {"this_property": ["HSE06 single point with band energies (42 atoms, 4 k-points, bands at 8 k-points): 2.6 min on 32 vCPUs (Intel Xeon)."]}}